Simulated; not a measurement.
{"title": "Br• breaking the last Si–Si back bond of (*Si)SiBr₃, on Si(111), with one H on each top Si atom", "sort": "a radical's attack on the last back bond", "process": "chemical etching, by neutral molecules or atoms in a vacuum, with no ions, light or solvent", "equation": "(*Si)SiBr₃ + Br(g) → *Si• + SiBr₄(g)", "notation": "A star marks an atom that is bound to the rest of the solid, a dot a dangling bond, and (g) one molecule or atom in the gas.", "surface": "Si(111), with one H on each top Si atom. In place of one H, a further Si atom with Br, Br and Br was bound to the surface.", "molecules": ["Br, bromine atom"], "series": [{"series": "A radical breaks one of a surface atom's bonds (the surface: Si(111), with one H on each top Si atom; the site: 1; the bond: to *Si (a back bond); the atom's end groups: Br₃; the atom's bonds to the solid: 1; the atom that the radical attacks: the reacting one; the added atom: Si)", "what_changes": "the etchant", "here": "Br"}, {"series": "A radical breaks one of a surface atom's bonds (the etchant: X; the surface: Si(111), with one H on each top Si atom; the site: 1; the bond: to *Si (a back bond); the atom's end groups: X₃; the atom's bonds to the solid: 1; the atom that the radical attacks: the reacting one; the added atom: Si)", "what_changes": "the halogen X", "here": "Br"}], "method": {"slab": "The slab was cut from the bulk crystal, with 3 bilayers and an H-capped back. The lowest bilayer and its H are held. For this record DFT relaxed all but the 27 held atoms of the slab's 75 (Si₅₅H₁₇Br₃), in a periodic cell of 11.53 by 11.53 Å at 120° (1.15 nm²) that is 27.5 Å high.", "dft": "Plane-wave PAW DFT, with a cutoff of 510 eV (around which the plane waves fade out), a 2×2 mesh of k-points shifted from Γ by 0.5 and 0.5 of a step, Gaussian smearing of 0.01 eV and a dipole correction. Each gas is one molecule in a box, at the same cutoff. Structures were converged on r²SCAN+rVV10's own forces, to 0.03 eV/Å unless a doubt says otherwise, by our optimiser, in which a learned potential only chooses the next point. Each energy is then a single point with a search for lower electronic states, magnetic ones included. The values in HSE06-D3(BJ), rev-vdW-DF2 and RPBE are such single points on r²SCAN+rVV10's structures, and not those methods' own minima or saddles. RPBE has no dispersion term, so can put a state that dispersion binds, as it does a large adsorbed molecule, far too high. The values on a finer k-mesh are single points on the same structures.", "search": "Paths were searched with the potential PET-MAD (PET-MAD-S 1.6, learned from r²SCAN without spin), with D3(BJ) added. From 1 choice of reacting atoms it relaxed 95 poses with the bonds half made, tried to climb from 1 of them to saddles, and drove the bonds from 10 other starts, and found 11 paths, repeats included. 3 of the lowest paths were then tried in DFT. The record gives one that runs downhill from the gas if there is one, and otherwise the lowest, preferring those without side reactions. Each saddle has a negative curvature in DFT, and was followed down on both sides. A lower path, or another reaction altogether, may exist. Any barrier between the gas and the path's start wasn't searched for in DFT. Beside those counts, a second search from 21 new starts, with another learned potential, offered DFT one further path. Paths that begin after some other reaction were refused. The lowest product was also sought by a second search, from new starts. In a further try DFT led the etchant to the bond along 5 open lines, which PET-MAD had helped to choose. On a line, one of the etchant's atoms was held near points 0.2 Å apart while the rest relaxed roughly, and was then let go. Saddles were sought freely from the humps of any line that ended as asked. Of 5 starts, 2 gave the step's new bonds with no other change, and 3 took the etchant to another atom or bond. That gave no sound path that is over 0.1 eV lower.", "clusters": "A value “on a cluster” is the slab's in HSE06-D3(BJ), plus the named method's less HSE06-D3(BJ)'s on H9Br4Si5, which is cut from each structure around the reacting atoms, with H on its 9 cut bonds. A gas is its own cluster. Those runs are the DFT code's, all-electron and scalar-relativistic, with the functionals in x2c-TZVPPall with added diffuse functions, and with no counterpoise correction. CCSD(T) is on restricted Hartree–Fock orbitals, with a frozen core and frozen natural orbitals, in x2c-TZVPPall, and MP2 adds the step to x2c-QZVPPall with diffuse functions, without extrapolating. Whatever the cluster leaves out, such as most of a molecule's binding by dispersion, stays the hybrid's. As a test of the cut, the change from r²SCAN+rVV10 to HSE06-D3(BJ) in the reaction energy differs by 0.17 eV between cluster and slab, or 18% of that value.", "zero_point_terms": "They are harmonic, from the vibrations of 9 atoms at and around the reacting bonds, with all the others held.", "warnings": "The optimiser's points go through the program's interface for dynamics, which can warn of a trajectory's energy whenever the search jumps to an unrelated structure. A real change of electronic state at a given structure shows against its single point, and is then listed as a doubt."}, "known_errors": ["For five abstractions of H from silanes and germane by H or Br atoms in the gas, whose measured activation energies are 0.03 to 0.22 eV, r²SCAN+rVV10 and HSE06-D3(BJ) gave no barrier, and CCSD(T) on r²SCAN+rVV10's paths was 67% too low, so all missed our mark. The highest step of one atom's removal didn't predict the measured activation energies of eight whole etches of Si and SiO₂, and missed our mark. Three of those, all by halogens or their atoms, had a stage for which no path to a stable product was found, and the other five were off by 0.8 eV on average (about 80%).", "In a random 44 steps with a whole barrier, a harder search from another seed moved that by a mean 0.04 eV (3%), and lowered no highest saddle by over 0.05 eV, but in two it found only a barrier 0.3 or 0.5 eV (5 or 48%) higher. Of eight with a partial or stray path, it lowered one by 1.05 eV (75% of those barriers' mean). Of 11 with no barrier, it gave a saddle in one. ", "Energies are electronic ones, extrapolated to no smearing, with no zero-point, thermal or entropy terms and no spin–orbit coupling. They hold for this slab and coverage, and the slab's size wasn't varied for this case.", "A radical's barrier depends on the side from which it comes, and even a harder search can miss the best side. "], "doubts": ["Semilocal DFT spreads an unpaired electron too widely, which usually lowers a radical's barriers, and can remove them.", "Spin–orbit coupling is left out. It lowers a free halogen atom more than a bound one, so energies from the gas are too low, slightly for Cl and most for I.", "Some of these results are doubtful; see the notes after them."], "reacting_bonds": {"mechanism_searched": "The radical binds to the reacting Si atom, and the bond parts. An attack on the bond's other atom is another step.", "site_and_mechanism": "directly", "bonds_to_form": ["Si72–Br76"], "bonds_to_break": ["Si72–Si46"]}, "outcome": "Two saddles were found on the path.", "values": [{"quantity": "barrier", "definition": "The energy of saddle 1 less that of the path's start. It's the path's largest rise from a minimum to a later saddle.", "eV": {"r²SCAN+rVV10": 0.39, "CCSD(T) on a cluster": null, "HSE06-D3(BJ)": 0.61, "rev-vdW-DF2": 0.28, "RPBE": 0.48, "ωB97M-V on a cluster": null, "r²SCAN+rVV10 on a finer k-mesh": 0.38}, "agreement": "The slab's 3 methods with dispersion span 0.33 eV, or 85% of r²SCAN+rVV10's value.", "zero_point_term_to_add_eV": {"r²SCAN+rVV10": -0.01}}, {"quantity": "saddle's energy from the gas", "definition": "The energy of saddle 1 less that of the reactants apart. It's negative where the saddle lies below the gas's level.", "eV": {"r²SCAN+rVV10": 0.04, "CCSD(T) on a cluster": null, "HSE06-D3(BJ)": 0.3, "rev-vdW-DF2": -0.13, "RPBE": 0.32, "ωB97M-V on a cluster": null, "r²SCAN+rVV10 on a finer k-mesh": 0.03}, "agreement": "The slab's 3 methods with dispersion disagree on the sign, and span 0.43 eV. RPBE, without dispersion, has the same sign as r²SCAN+rVV10.", "zero_point_term_to_add_eV": {"r²SCAN+rVV10": 0.0}}, {"quantity": "reverse barrier", "definition": "The energy of saddle 1 less that of the path's end. It's the largest such rise on the way back from the path's end.", "eV": {"r²SCAN+rVV10": 1.35, "CCSD(T) on a cluster": null, "HSE06-D3(BJ)": 1.48, "rev-vdW-DF2": 1.09, "RPBE": 1.59, "ωB97M-V on a cluster": null, "r²SCAN+rVV10 on a finer k-mesh": 1.34}, "agreement": "The slab's 3 methods with dispersion span 0.39 eV, or 29% of r²SCAN+rVV10's value.", "zero_point_term_to_add_eV": {"r²SCAN+rVV10": -0.01}}, {"quantity": "largest rise", "definition": "Each method's own largest rise from one state to a later one, between the reactants and the products, among the states that it calculated. In r²SCAN+rVV10 it's from the path's start to saddle 1.", "eV": {"r²SCAN+rVV10": 0.39, "CCSD(T) on a cluster": null, "HSE06-D3(BJ)": 0.61, "rev-vdW-DF2": 0.39, "RPBE": 0.48, "ωB97M-V on a cluster": null, "r²SCAN+rVV10 on a finer k-mesh": 0.38}, "agreement": "The slab's 3 methods with dispersion span 0.22 eV, or 56% of r²SCAN+rVV10's value.", "zero_point_term_to_add_eV": {"r²SCAN+rVV10": -0.01}}, {"quantity": "adsorption energy", "definition": "The energy of the path's start less that of the reactants apart. It's negative where the gas binds, before it reacts. Only places near the reacting sites were searched.", "eV": {"r²SCAN+rVV10": -0.35, "CCSD(T) on a cluster": -0.15, "HSE06-D3(BJ)": -0.31, "rev-vdW-DF2": -0.41, "RPBE": -0.16, "ωB97M-V on a cluster": -0.19, "r²SCAN+rVV10 on a finer k-mesh": -0.35}, "agreement": "The slab's 3 methods with dispersion agree on the sign, and span 0.10 eV, or 29% of r²SCAN+rVV10's value. RPBE, without dispersion, has the same sign as r²SCAN+rVV10.", "zero_point_term_to_add_eV": {"r²SCAN+rVV10": 0.01}}, {"quantity": "reaction energy", "definition": "The energy of the products apart less that of the reactants apart. It's negative where the step releases energy. The surface after was relaxed from this path's end, and may not be in its lowest form.", "eV": {"r²SCAN+rVV10": -0.95, "CCSD(T) on a cluster": -0.57, "HSE06-D3(BJ)": -0.56, "rev-vdW-DF2": -0.83, "RPBE": -1.52, "ωB97M-V on a cluster": -0.55, "r²SCAN+rVV10 on a finer k-mesh": -0.95}, "agreement": "The slab's 3 methods with dispersion agree on the sign, and span 0.39 eV, or 41% of r²SCAN+rVV10's value. RPBE, without dispersion, has the same sign as r²SCAN+rVV10.", "zero_point_term_to_add_eV": {"r²SCAN+rVV10": 0.01}}, {"quantity": "reaction energy before anything leaves", "definition": "The energy of the path's end less that of the reactants apart.", "eV": {"r²SCAN+rVV10": -1.31, "CCSD(T) on a cluster": -1.09, "HSE06-D3(BJ)": -1.17, "rev-vdW-DF2": -1.22, "RPBE": -1.27, "ωB97M-V on a cluster": -1.09, "r²SCAN+rVV10 on a finer k-mesh": -1.31}, "agreement": "The slab's 3 methods with dispersion agree on the sign, and span 0.14 eV, or 11% of r²SCAN+rVV10's value. RPBE, without dispersion, has the same sign as r²SCAN+rVV10.", "zero_point_term_to_add_eV": {"r²SCAN+rVV10": 0.01}}, {"quantity": "desorption energy of what leaves", "definition": "The energy of the products apart less that of the path's end. It includes the surface's relaxation afterwards, and no barrier to it was searched for.", "eV": {"r²SCAN+rVV10": 0.36, "CCSD(T) on a cluster": 0.52, "HSE06-D3(BJ)": 0.61, "rev-vdW-DF2": 0.39, "RPBE": -0.25, "ωB97M-V on a cluster": 0.54, "r²SCAN+rVV10 on a finer k-mesh": 0.36}, "agreement": "The slab's 3 methods with dispersion agree on the sign, and span 0.25 eV, or 69% of r²SCAN+rVV10's value. RPBE, without dispersion, has the opposite sign to r²SCAN+rVV10.", "zero_point_term_to_add_eV": {"r²SCAN+rVV10": 0.0}}], "notes": ["A separate search over sites and conformers found no product of this equation alone that lies more than 0.05 eV below this path's.", "CCSD(T) on a cluster gave no energy for saddle 1 and saddle 2. A closed shell or a doublet on the cluster can't stand for the slab's spin.", "HSE06-D3(BJ)'s values, and those on a cluster that build on them, are less sure, since the program warned of saddle 1 and saddle 2 (gap may close, unstable filling).", "ωB97M-V on a cluster gave no energy for saddle 1 and saddle 2. A closed shell or a doublet on the cluster can't stand for the slab's spin."], "states": {"about": "All of these are r²SCAN+rVV10's, unless a key names another method. An atom's number is its place in the cell, and a bonded neighbour is any atom within about 1.3 times the sum of the covalent radii, which at a saddle can be a mere contact. Energies count from the surface before the step, with any arriving gas far away. An imaginary wavenumber is from DFT's curvature along a direction that the optimiser's model gave, so its size is a lower limit. Bader's charges are left out where their basins were doubtful, and on a slab with covalent bonds between like atoms, where their signs can mislead. Löwdin's are on another scale, and are too positive by the electrons that their orbitals miss, as their mean shows. Atoms' moments are Hirshfeld's. A slab's gap and edges are those of the whole thin slab at its k-points, surface states and underside included, so they aren't the material's own. Those points omit Γ, so they can overstate even the slab's gap, and serve only to compare states. Where a molecule has no bound empty level, its LUMO is a state of its box. The dipole is the whole cell's, and is positive where its positive end is on top.", "in_order": [{"state": "the surface before the step", "is": "a minimum", "lengths_Å": {"Si72–Si46": 2.36}, "bonded_neighbours_Å": {"Si46": "Si43 2.36, Si45 2.36, Si37 2.36, Si72 2.36", "Si72": "Br73 2.22, Br75 2.22, Br74 2.22, Si46 2.36"}, "loewdin_charges_e": {"Si46": 0.01, "Si72": 0.7, "mean of all atoms": 0.04}, "gap_eV": {"r²SCAN+rVV10": 1.42, "HSE06-D3(BJ)": 1.85}, "band_edges_from_the_vacuum_eV": {"r²SCAN+rVV10": {"highest_filled": -5.33, "lowest_empty": -3.91}, "HSE06-D3(BJ)": {"highest_filled": -5.59, "lowest_empty": -3.74}}, "dipole_e_Å": -0.18}, {"state": "the arriving gas", "is": "an atom of Br", "bonded_neighbours_Å": {"Br76": "none"}, "loewdin_charges_e": {"Br76": 0.01, "mean of all atoms": 0.01}, "moments_muB": {"molecule": 1.0, "Br76": 1.0}}, {"state": "the path's start", "is": "a minimum", "energy_eV": -0.35, "lengths_Å": {"Si72–Br76": 3.92, "Si72–Si46": 2.36}, "bonded_neighbours_Å": {"Si46": "Si45 2.36, Si37 2.36, Si72 2.36, Si43 2.36", "Si72": "Br73 2.21, Br74 2.21, Br75 2.25, Si46 2.36", "Br76": "none"}, "loewdin_charges_e": {"Si46": 0.01, "Si72": 0.69, "Br76": -0.19, "mean of all atoms": 0.04}, "moments_muB": {"cell": 1.0, "Br76": 0.75, "Br75": 0.19}, "gap_eV": {"r²SCAN+rVV10": 0.14, "HSE06-D3(BJ)": 0.69}, "dipole_e_Å": -0.61}, {"state": "saddle 1", "is": "a saddle", "energy_eV": 0.04, "lengths_Å": {"Si72–Br76": 2.92, "Si72–Si46": 2.41}, "angles_deg": {"Si46–Si72–Br76": 175}, "imaginary_wavenumber_per_cm": 142, "bonded_neighbours_Å": {"Si46": "Si43 2.36, Si45 2.37, Si37 2.37, Si72 2.41", "Si72": "Br73 2.22, Br74 2.22, Br75 2.24, Si46 2.41", "Br76": "none"}, "loewdin_charges_e": {"Si46": 0.01, "Si72": 0.72, "Br76": -0.3, "mean of all atoms": 0.04}, "moments_muB": {"cell": 1.0, "Br76": 0.44}, "gap_eV": {"r²SCAN+rVV10": 0.01, "HSE06-D3(BJ)": 0.01}, "dipole_e_Å": -1.01}, {"state": "intermediate 1", "is": "a minimum", "energy_eV": -0.34, "lengths_Å": {"Si72–Br76": 2.31, "Si72–Si46": 2.51}}, {"state": "saddle 2", "is": "a saddle", "energy_eV": -0.32, "lengths_Å": {"Si72–Br76": 2.29, "Si72–Si46": 2.65}, "angles_deg": {"Si46–Si72–Br76": 180}, "imaginary_wavenumber_per_cm": 208, "bonded_neighbours_Å": {"Si46": "Si43 2.37, Si37 2.39, Si45 2.39, Si72 2.65", "Si72": "Br75 2.27, Br74 2.27, Br73 2.27, Br76 2.29, Si46 2.65", "Br76": "Si72 2.29"}, "loewdin_charges_e": {"Si46": 0.01, "Si72": 0.76, "Br76": -0.24, "mean of all atoms": 0.04}, "moments_muB": {"cell": -0.55}, "gap_eV": {"r²SCAN+rVV10": 0.0, "HSE06-D3(BJ)": 0.07}, "dipole_e_Å": -0.88}, {"state": "the path's end", "is": "a minimum", "energy_eV": -1.31, "lengths_Å": {"Si72–Br76": 2.19, "Si72–Si46": 4.38}, "bonded_neighbours_Å": {"Si46": "Si45 2.33, Si37 2.33, Si43 2.33", "Si72": "Br76 2.19, Br74 2.19, Br75 2.19, Br73 2.19", "Br76": "Si72 2.19"}, "loewdin_charges_e": {"Si46": 0.02, "Si72": 0.89, "Br76": -0.14, "mean of all atoms": 0.04}, "moments_muB": {"cell": 1.0, "Si46": 0.56}, "gap_eV": {"r²SCAN+rVV10": 1.11, "HSE06-D3(BJ)": 1.5}, "dipole_e_Å": 0.04}, {"state": "the surface after the step", "is": "a minimum", "bonded_neighbours_Å": {"Si46": "Si45 2.33, Si37 2.33, Si43 2.33"}, "loewdin_charges_e": {"Si46": 0.03, "mean of all atoms": 0.04}, "moments_muB": {"cell": 1.0, "Si46": 0.59}, "gap_eV": {"r²SCAN+rVV10": 1.12, "HSE06-D3(BJ)": 1.5}, "band_edges_from_the_vacuum_eV": {"r²SCAN+rVV10": {"highest_filled": -5.05, "lowest_empty": -3.93}, "HSE06-D3(BJ)": {"highest_filled": -5.28, "lowest_empty": -3.78}}, "dipole_e_Å": 0.0}, {"state": "the leaving gas", "is": "a molecule of SiBr₄", "lengths_Å": {"Si72–Br76": 2.19}, "bonded_neighbours_Å": {"Si72": "Br73 2.19, Br76 2.19, Br74 2.19, Br75 2.19", "Br76": "Si72 2.19"}, "loewdin_charges_e": {"Si72": 0.9, "Br76": -0.14, "mean of all atoms": 0.07}, "homo_lumo_gap_eV": {"r²SCAN+rVV10": 5.37, "HSE06-D3(BJ)": 6.11}}]}, "structures": {"about": "Positions in Å of the reacting groups and the atoms that hold them, with the vacuum along +z. The minima and saddles are r²SCAN+rVV10's. The slab is periodic in its plane, so two bonded atoms may be printed a cell apart.", "the path's start": "Si37 5.78 5.55 13.81; Si43 1.91 5.55 13.81; Si45 3.84 2.20 13.81; Si46 3.85 4.44 14.57; Si72 3.81 4.46 16.92; Br73 3.85 6.49 17.77; Br74 2.07 3.40 17.77; Br75 5.63 3.41 17.73; Br76 5.01 3.78 20.59", "saddle 1": "Si37 5.76 5.54 13.84; Si43 1.94 5.53 13.85; Si45 3.85 2.23 13.84; Si46 3.85 4.44 14.72; Si72 3.85 4.43 17.12; Br73 3.84 6.62 17.51; Br74 1.94 3.36 17.51; Br75 5.76 3.33 17.49; Br76 4.08 4.29 20.03", "saddle 2": "Si37 5.74 5.52 13.88; Si43 1.97 5.52 13.88; Si45 3.85 2.25 13.87; Si46 3.85 4.44 14.84; Si72 3.85 4.44 17.49; Br73 3.85 6.70 17.33; Br74 1.89 3.31 17.33; Br75 5.80 3.31 17.34; Br76 3.84 4.44 19.78", "the path's end": "Si37 5.77 5.55 13.79; Si43 1.92 5.55 13.79; Si45 3.85 2.22 13.78; Si46 3.85 4.44 14.49; Si72 3.84 4.43 18.86; Br73 3.84 6.47 18.07; Br74 2.06 3.37 18.15; Br75 5.64 3.38 18.17; Br76 3.83 4.50 21.06"}, "notes_on_the_results": {"doubts": ["One of the potential's lowest adsorbed complexes reacted as DFT relaxed it, by this step or another, so there may be a way with no barrier.", "In intermediate 1 and saddle 2 the total moment doesn't fit the number of electrons, since levels are partly filled over the k-points. That is no true spin state of one reacting site.", "The program warned of the electronic state or energy of the path's end (changed spin)."]}, "run_times": ["relaxations with the learned potential PET-MAD and D3(BJ) (75 atoms): 34 s on 8 vCPUs (Intel Xeon).", "r²SCAN+rVV10 relaxation, with the learned potential PET-MAD choosing the steps, 9 runs (71 to 76 atoms): 21 to 1,192 s each on 16 vCPUs (AMD EPYC, AMD EPYC 9755, Intel Xeon).", "r²SCAN+rVV10 single point, with a search for lower electronic states, 15 runs (71 to 76 atoms): 42 to 303 s each on 16 vCPUs (AMD EPYC, AMD EPYC 9755, Intel Xeon, Intel Xeon 6975P-C).", "search for the step's paths with the learned potential PET-MAD and D3(BJ) (76 atoms): 292 s on 16 vCPUs (AMD EPYC).", "starts for a second search with the learned potential PET-MAD and D3(BJ) (76 atoms): 76 s on 8 vCPUs (AMD EPYC).", "searches for saddles and their ends with a learned potential, and not DFT (76 atoms): 26 s on one shared H100.", "single points on a second search's paths with the learned potential PET-MAD and D3(BJ) (76 atoms): 35 s on 4 vCPUs (Intel Xeon).", "r²SCAN+rVV10 relaxation of a molecule in the DFT code, with the learned potential PET-MAD choosing the steps, 3 runs (1 to 5 atoms): 17 to 67 s each on 8 vCPUs (AMD EPYC, AMD EPYC 9755).", "r²SCAN+rVV10 single point of a molecule in the DFT code, with a search for lower electronic states, 5 runs (1 to 5 atoms): 17 to 131 s each on 8 vCPUs (AMD EPYC, AMD EPYC 9755, Intel Xeon).", "r²SCAN+rVV10 search for saddles and their ends in the DFT code, with the learned potential PET-MAD choosing the steps (76 atoms): 2,167 s on 16 vCPUs (AMD EPYC).", "search for the lowest product with the learned potential PET-MAD and D3(BJ) (76 atoms): 71 s on 16 vCPUs (AMD EPYC).", "first guesses at the step's saddles with the learned potential PET-MAD and D3(BJ) (76 atoms): 113 s on 16 vCPUs (AMD EPYC).", "relaxations with a learned potential, and not DFT (71 atoms): 5 s on one shared H100.", "checks of the proposed structures with the learned potential PET-MAD and D3(BJ) (76 atoms): 40 s on 8 vCPUs (AMD EPYC).", "rev-vdW-DF2 single point of a molecule in the DFT code, with a search for lower electronic states, 2 runs (1 to 5 atoms): 23 to 55 s each on 8 vCPUs (AMD EPYC).", "RPBE single point of a molecule in the DFT code, with a search for lower electronic states, 2 runs (1 to 5 atoms): 12 to 26 s each on 8 vCPUs (AMD EPYC).", "HSE06-D3(BJ) single point of a molecule in the DFT code, with a search for lower electronic states, 2 runs (1 to 5 atoms): 13 to 24 s each on 8 vCPUs (AMD EPYC).", "rev-vdW-DF2 single point, with a search for lower electronic states (75 atoms): 34 s on 16 vCPUs (AMD EPYC).", "RPBE single point, with a search for lower electronic states (75 atoms): 26 s on 16 vCPUs (AMD EPYC).", "HSE06-D3(BJ) single point, with a search for lower electronic states (75 atoms): 13 s on one H200.", "rev-vdW-DF2 single points on 5 structures in the DFT code, with a search for lower electronic states (76 atoms): 808 s on 16 vCPUs (AMD EPYC 9755).", "RPBE single points on 5 structures in the DFT code, with a search for lower electronic states (76 atoms): 284 s on 16 vCPUs (AMD EPYC).", "HSE06-D3(BJ) single points on 5 structures in the DFT code, with a search for lower electronic states (76 atoms): 2,329 s on 16 vCPUs (Intel Xeon 6975P-C).", "r²SCAN+rVV10 single points on 5 structures in the DFT code, with a search for lower electronic states (76 atoms): 2,548 s on 16 vCPUs (Intel Xeon).", "r²SCAN+rVV10 force constants by finite differences in the DFT code, 6 runs (71 to 76 atoms): 366 to 1,436 s each on 16 vCPUs (AMD EPYC, Intel Xeon, Intel Xeon Platinum 8488C).", "r²SCAN+rVV10 force constants by finite differences in the DFT code, 2 runs (1 to 5 atoms): 54 to 67 s each on 8 vCPUs (AMD EPYC).", "search for open lines to the bond with the learned potential PET-MAD and D3(BJ) (76 atoms): 397 s on 16 vCPUs (Intel Xeon).", "r²SCAN+rVV10 search for a direct attack in the DFT code, with the learned potential PET-MAD choosing the steps, 5 runs (76 atoms): 663 to 5,415 s each on 16 vCPUs (AMD EPYC, Intel Xeon).", "single points of a molecule or a capped cluster in HSE06-D3(BJ), ωB97M-V, r²SCAN+rVV10, in a triple-zeta basis, in the DFT code, 6 runs (1 to 18 atoms): 3 to 124 s each on 8 vCPUs (AMD EPYC, Intel Xeon).", "CCSD(T) of a molecule or a capped cluster in a triple-zeta basis, with MP2 in a quadruple-zeta one, in the DFT code, 3 runs (17 to 18 atoms): 50 to 2,158 s each on 32 vCPUs (AMD EPYC, AMD EPYC 9755, Intel Xeon).", "CCSD(T) of a molecule or a capped cluster in a triple-zeta basis, with MP2 in a quadruple-zeta one, in the DFT code, 2 runs (1 to 13 atoms): 4 to 153 s each on 8 vCPUs (AMD EPYC, Intel Xeon).", "CCSD(T) of a molecule or a capped cluster in a triple-zeta basis, with MP2 in a quadruple-zeta one, in the DFT code (5 atoms): 46 s on 16 vCPUs (Intel Xeon)."]}